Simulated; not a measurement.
{"formula": "BaDy2CoO5", "space_group": "Pnma", "property": "a calculation that gave no result", "of": {"calculation": "the dielectric response"}, "method": {"name": "the dielectric response, for the crystal as relaxed in r²SCAN+U (U = 2.3 eV on Co)", "program": "our DFT code"}, "notes": ["Perturbation theory here doesn't take r²SCAN+U with spin. So this calculation moves atoms for the vibrations and the Born charges, and takes the electronic permittivity from HSE06, or failing that from PBEsol. It also repeats the whole in PBEsol, for comparison.", "The remaining notes are on the crystal's structure and ground state.", "Dy is calculated as trivalent, with its 4f electrons held in the core, so their moment and levels are left out. Its PAW file is pslibrary's, regenerated with an added f projector that was set by agreement with VASP.", "In our tests on oxides, the gap in r²SCAN with a U missed measured ones by 0.5 eV on average, and was about as often too wide as too narrow.", "r²SCAN+U can choose the wrong magnetic order, or give one to a crystal that really has none."], "structure": {"cell": {"a": 12.277, "b": 5.713, "c": 7.062}, "sites": [["Ba", "4c", 0.099, 0.25, 0.0786], ["Dy", "4c", 0.2082, 0.25, 0.6208], ["Dy", "4c", 0.4256, 0.25, 0.9013], ["Co", "4c", 0.3469, 0.25, 0.307], ["O", "4c", 0.3981, 0.25, 0.5756], ["O", "8d", 0.0654, 0.5037, 0.6672], ["O", "8d", 0.2248, 0.0016, 0.3608]], "relaxed_in": "r²SCAN+U (U = 2.3 eV on Co)", "starting_structure": "a calculated one from the Materials Project"}, "ground_state": {"method": "r²SCAN+U", "program": "our DFT code", "energy_above_hull_meV_per_atom": 0, "magnetic_order_without_4f_moments": "antiferromagnetic"}, "notes_on_the_results": {"notes": ["It was stopped before it finished."]}, "run_times": {"this_calculation": ["Our DFT code, r²SCAN+U finite-difference Γ-point phonons with their ground state, unfinished (72 atoms, 16 k-points, spin-polarised): 5.6 h on 16 vCPUs (Intel Xeon)."]}}